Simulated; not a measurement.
{"formula": "La2Rh4GeP3", "space_group": "P-4m2", "property": "electric field gradients and quadrupole couplings", "method": {"name": "r²SCAN", "program": "dft", "known_error": "In our tests on 74 crystals, none a known magnet or with a U, 83 quadrupole couplings lay typically 10% from the measured ones, but small ones can be far off, and in four salts with nearly degenerate d orbitals Fe's Mössbauer splittings were mostly 1.6 to 3 times too large."}, "notes": ["The gradients are for atoms at rest. Vzz is the tensor's principal value of largest size. A coupling is the size of eQVzz/h, for the isotope's tabulated quadrupole moment Q (Stone, IAEA, INDC(NDS)-0833, 2021). A site's number counts its element's sites in the structure's order.", "The gradients are those of the magnetic state, whose order, uneven filling of the orbitals or slight distortion can give a site a gradient or an asymmetry that the structure's symmetry forbids. Where it makes a site's atoms differ, the largest is given. An NQR line leaves out the hyperfine field of that order, which would split it."], "caution": "The crystal's structure or ground state is in some doubt; see the notes after the results.", "values": {"sites": {"La": {"Vzz_1e21_V_per_m2": -2.98, "asymmetry": 0.44, "Vzz_axis": "at right angles to c", "isotope": "139La", "quadrupole_coupling_size_MHz": 14.9, "highest_NQR_line_MHz": 3.12}, "Rh1": {"Vzz_1e21_V_per_m2": -3.03, "asymmetry": 0.0}, "Rh2": {"Vzz_1e21_V_per_m2": -3.34, "asymmetry": 0.0}, "Rh3": {"Vzz_1e21_V_per_m2": -2.75, "asymmetry": 0.38}, "Ge": {"Vzz_1e21_V_per_m2": -10.7, "asymmetry": 0.0, "isotope": "73Ge", "quadrupole_coupling_size_MHz": 50.9, "highest_NQR_line_MHz": 8.48}, "P1": {"Vzz_1e21_V_per_m2": -3.64, "asymmetry": 0.0}, "P2": {"Vzz_1e21_V_per_m2": -0.75, "asymmetry": 0.71}}}, "structure": {"cell": {"a": 4.213, "c": 9.752}, "sites": [["La", "2g", 0, 0.5, 0.2547], ["Rh", "1a", 0, 0, 0], ["Rh", "1b", 0.5, 0.5, 0], ["Rh", "2g", 0, 0.5, 0.6234], ["Ge", "1c", 0.5, 0.5, 0.5], ["P", "1d", 0, 0, 0.5], ["P", "2g", 0, 0.5, 0.8685]], "relaxed_in": "r²SCAN", "starting_structure": "a calculated one from the Alexandria database"}, "ground_state": {"method": "r²SCAN", "program": "dft", "energy_above_hull_meV_per_atom": 36, "magnetic_order": "ferromagnetic", "kind_of_order_is_decided_in_this_method": false}, "notes_on_the_results": {"notes": ["At Rh1, Rh2, Rh3, Ge, P1 and P2, a coarser mesh of k-points may change the gradient by up to a quarter, or by 0.04 × 10²¹ V/m² where it is small.", "The remaining notes are on the crystal's structure and ground state.", "The magnetic order is undecided, since the lowest states are too close to rank with confidence. DFT often gives a metal weak moments that the real one lacks, so this one's may not be real.", "The ground state leaves out spin–orbit coupling, which is strong on Rh, and can change or remove the moments, and with them the order and any gap."]}, "run_times": {"this_property": ["r²SCAN single point with electric field gradients, 2 runs (10 atoms, spin-polarised): 50 s (1,152 k-points) and 94 s (2,352 k-points) on 16 vCPUs (AMD EPYC)."]}}